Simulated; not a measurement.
{"formula": "TaCoSn", "space_group": "F-43m", "property": "point defect", "of": {"defect": "C on Sn's site"}, "method": {"name": "r²SCAN supercell at one k-point, searched from several starting structures in PBEsol, corrected for its size, and set against HSE06's band edges", "program": "VASP 6.6.1, with our DFT code for the band edges and the permittivity, and pydefect 0.10.1 for the correction"}, "notes": ["This method has missed carriers that trap themselves on low-spin Co in its oxides, so it may miss one on Co here, and a level near a band edge may in truth be deeper.", "The remaining notes are on the crystal's structure and ground state.", "In an intermetallic compound, boride, carbide or silicide of a transition metal, the gap in r²SCAN can be too wide as well as too narrow."], "caution": "Some of these results are doubtful; see the notes after them.", "values": {"host_band_gap_eV": 1.52, "stable_charges": [2, 0], "further_charges_may_be_stable": true, "transition_levels": [{"charges": "+2/0", "above_valence_band_eV": null, "below_conduction_band_eV": null}], "formation_energy_with_fermi_level_at_valence_band_top_eV": {"+2": null, "0": 5.17, "-1": 6.75, "-2": 8.25}, "formation_energy_with_fermi_level_in_mid_gap_eV": 5.17, "growth_for_these_energies": {"favours_the_defect": "most", "chemical_potentials_from_elements_at_0_K_eV": {"C": -0.69, "Sn": 0.0}, "in_equilibrium_with": ["elemental Co", "elemental Sn", "solid Ta₆C₅ (structure by analogy)"]}}, "structure": {"cell": {"a": 5.919}, "sites": [["Ta", "4a", 0, 0, 0], ["Co", "4c", 0.25, 0.25, 0.25], ["Sn", "4b", 0.5, 0.5, 0.5]], "relaxed_in": "r²SCAN", "starting_structure": "a calculated one from the Materials Cloud three-dimensional crystals database, as copied in the data set Massive Atomic Diversity"}, "ground_state": {"method": "r²SCAN", "program": "our DFT code", "energy_above_hull_meV_per_atom": 0, "magnetic_order": "none"}, "notes_on_the_results": {"notes": ["Charges from +2 to −2 were calculated, in a supercell of 48 atoms whose images lie 10.3 Å apart. There, at one mean-value k-point, away from Γ, VASP relaxed 20 defect structures with PBEsol, and then, with r²SCAN, the best at each charge that the defect held. A relaxation stops, often at its first step in the second functional, once it is predicted to gain under 4 meV more in the first or 8 meV in the second, and that gain is counted. One that runs out of steps may have up to 50 meV left. The size correction (after Kumagai and Oba) uses a static permittivity of 29.", "Aligned by the mean electrostatic potential, HSE06's valence-band top lies 0.41 eV below r²SCAN's, and its conduction-band bottom 0.09 eV below r²SCAN's, whose gap is 1.20 eV with the supercell's settings. These values leave out spin–orbit coupling, which narrows the ground state's gap by 0.02 eV. Unless it is said below, a deep level stays put while those edges move, so its depth changes by that edge's shift.", "The level (+2/0) isn't settled: at a charge of +1, its electron might trap itself in so polar a crystal, and no distortion that would trap it was calculated. The charge of 0 may not be stable at all, since the state at a charge of +1 may lie lower. No negative state was found to be stable in the gap (though the crossing (0/−2) lies only 0.01 eV inside the conduction band).", "At a charge of 0, it has 3 Co at 2.22 to 2.25 Å and 6 Ta at 2.59 to 3.14 Å, where Sn had 4 Co at 2.56 Å and 6 Ta at 2.96 Å (of which 1 Co is now 3.05 Å away), and lies 0.5 Å off the site. At a charge of +2, it has 3 Co at 2.11 to 2.14 Å and 3 Ta at 2.49 to 2.54 Å, where Sn had 4 Co at 2.56 Å and 6 Ta at 2.96 Å (of which 3 Ta are now 3.41 to 3.47 Å away and 1 Co is now 3.30 Å away), and lies 0.7 Å off the site.", "At a charge of −2 it or the atoms near it can rearrange, but the best such structure that was found misses being stable by 0.03 eV where it comes nearest: it has 3 Co at 2.26 to 2.36 Å and 3 Ta at 2.28 to 2.32 Å, where Sn had 4 Co at 2.56 Å and 6 Ta at 2.96 Å (of which 3 Ta are now 3.60 to 3.63 Å away and 1 Co is now 3.74 Å away), and lies 1.1 Å off the site.", "These further numbers aren't settled. A state at a charge of +1 isn't counted, since a carrier might trap itself more deeply. If it is counted, then by r²SCAN's own states, at +2, +1, 0, −1 and −2, the metastable (+2/+1) lies 0.69 eV below the conduction-band bottom. A carrier in a wide orbital is counted from its band edge there, and moves with it from r²SCAN to HSE06. The energy of so spread a hole depends on the cell. At its one k-point, the perfect crystal's highest filled level lies 0.20 eV below the valence-band top.", "A charge of +1 may be stable too, since there is only a bound on its energy.", "These numbers aren't settled, and are only for information. With the Fermi level at the valence-band top, the formation energy came out at 4.19 eV at a charge of +2. Counted from the valence-band top, the runs put the level (+2/0) at 0.49 eV.", "The energy at a charge of +2 and the levels beside it aren't settled, since they turn on whether one of its orbitals shifts with a band edge from r²SCAN to HSE06. At a charge of −1, where it isn't stable, the last carriers may be the band's own, which only so small a cell holds near the defect. An electron that might trap itself beside it wasn't sought. Only the nearest neighbours are listed, so longer bonds may be left out. HSE06 may make the gap of a non-magnetic compound of Co far too wide, as it does pyrite's by over 1 eV, so levels may lie nearer one edge or both than is given. The edges' error also passes into the formation energies of charged states, and of those with a shallow or localised carrier."], "on_the_method": {"known_error": "This sort of defect wasn't checked systematically, but donors' levels deeper than 0.1 eV were 0.4 eV from measured ones on average, and anion vacancies' 0.6 eV; formation energies were 0.5 eV off for Schottky and Frenkel pairs, nearly all in halides, and a like calculation of neutral oxygen vacancies was 0.8 eV off."}}, "run_times": {"this_property": ["Our DFT code, r²SCAN single point (3 atoms, 6×6×6 k-mesh): 5 s on 4 vCPUs (Intel Xeon).", "Our DFT code, HSE06 single point with band energies (3 atoms, 7×7×7 k-mesh, bands at 4 k-points): 23 s on 16 vCPUs (Intel Xeon).", "Our DFT code, r²SCAN single point with band energies (3 atoms, 7×7×7 k-mesh, bands at 4 k-points): 5 s on 4 vCPUs (Intel Xeon).", "Our DFT code, r²SCAN DFPT Γ-point phonons, permittivity and Born charges with their ground state (3 atoms, 7×7×7 k-mesh, further k-points of its own for the field's response): 10 s on 4 vCPUs (Intel Xeon).", "pydefect, finite-size charge corrections, 20 runs: 1 to 3 s each on 4 vCPUs, summing to 42 s.", "Its runs, timed or not, include those on the perfect crystal, and any on an element, but not those behind its hull of competing phases."]}}